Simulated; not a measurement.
{"formula": "HfZrGe2O8", "space_group": "I-4m2", "property": "infrared spectrum", "method": {"name": "r²SCAN, from the harmonic vibrations at Γ and the Born charges", "program": "dft", "known_error": "In our tests of r²SCAN on 200 measured infrared and Raman lines of 41 crystals, half of the frequencies were within 1.6% and nine in ten within 7%, soft ones worst, but no intensity was compared with a measurement."}, "notes": ["By symmetry, the optical modes are 4A1 + 2B1, seen in Raman spectra alone; 7B2 + 9E, seen in both Raman and infrared spectra; and 2A2, seen in neither.", "Only a few kinds of bond are examined in naming a mode's motion, so it may also stretch others.", "The lines are at their harmonic, transverse frequencies. Stability away from Γ wasn't calculated. Intensities are areas, averaged over directions and for a mole of the formula as it's written. A relative one has the largest as 100, and is null where symmetry forbids the line. Brackets give the direction of the field that is absorbed. Only the main shares of the kinetic energy are given.", "The values leave out spin–orbit coupling.", "The remaining notes are on the crystal's structure and ground state.", "The gap in r²SCAN is typically 20 to 30% too narrow, by our tests."], "structure": {"cell": {"a": 6.692, "c": 6.266}, "sites": [["Hf", "2a", 0, 0, 0], ["Zr", "2c", 0, 0.5, 0.25], ["Ge", "2b", 0, 0, 0.5], ["Ge", "2d", 0, 0.5, 0.75], ["O", "8i", 0.1867, 0, 0.6937], ["O", "8i", 0.3117, 0, 0.0579]], "relaxed_in": "r²SCAN", "starting_structure": "a calculated one from the Alexandria database"}, "values": {"infrared_active_lines": 16, "strongest_line_cm-1": 712, "its_intensity_km_per_mol": 4169, "total_intensity_km_per_mol": 10796, "highest_polar_longitudinal_frequency_cm-1": 901, "lines": [{"frequency_cm-1": 112, "symmetry": "A2", "relative_intensity": null, "raman_active": false, "kinetic_energy": "O 100%", "motion": "turns GeO₄ groups"}, {"frequency_cm-1": 145, "symmetry": "E (⊥ c)", "relative_intensity": 0, "raman_active": true, "kinetic_energy": "Ge 50%, Hf 22%", "motion": "shifts GeO₄ groups"}, {"frequency_cm-1": 159, "symmetry": "B2 (∥ c)", "relative_intensity": 0, "raman_active": true, "kinetic_energy": "Hf 54%, Zr 36%"}, {"frequency_cm-1": 185, "symmetry": "E (⊥ c)", "relative_intensity": 1, "raman_active": true, "kinetic_energy": "O 78%", "motion": "turns GeO₄ groups"}, {"frequency_cm-1": 206, "symmetry": "B1", "relative_intensity": null, "raman_active": true, "kinetic_energy": "O 100%", "motion": "bends GeO₄ groups"}, {"frequency_cm-1": 218, "symmetry": "A2", "relative_intensity": null, "raman_active": false, "kinetic_energy": "O 100%", "motion": "turns GeO₄ groups"}, {"frequency_cm-1": 231, "symmetry": "E (⊥ c)", "relative_intensity": 32, "raman_active": true, "kinetic_energy": "O 34%, Ge 26%, Hf 23%"}, {"frequency_cm-1": 265, "symmetry": "E (⊥ c)", "relative_intensity": 31, "raman_active": true, "kinetic_energy": "O 64%, Ge 35%", "motion": "bends GeO₄ groups"}, {"frequency_cm-1": 272, "symmetry": "B2 (∥ c)", "relative_intensity": 28, "raman_active": true, "kinetic_energy": "O 40%, Zr 31%, Ge 18%"}, {"frequency_cm-1": 298, "symmetry": "E (⊥ c)", "relative_intensity": 4, "raman_active": true, "kinetic_energy": "Zr 45%, Ge 24%, O 24%"}, {"frequency_cm-1": 301, "symmetry": "B2 (∥ c)", "relative_intensity": 4, "raman_active": true, "kinetic_energy": "Ge 60%, O 29%", "motion": "shifts GeO₄ groups"}, {"frequency_cm-1": 355, "symmetry": "E (⊥ c)", "relative_intensity": 9, "raman_active": true, "kinetic_energy": "O 99%", "motion": "turns GeO₄ groups"}, {"frequency_cm-1": 363, "symmetry": "B1", "relative_intensity": null, "raman_active": true, "kinetic_energy": "O 100%", "motion": "bends GeO₄ groups"}, {"frequency_cm-1": 387, "symmetry": "A1", "relative_intensity": null, "raman_active": true, "kinetic_energy": "O 100%", "motion": "bends GeO₄ groups"}, {"frequency_cm-1": 430, "symmetry": "E (⊥ c)", "relative_intensity": 0, "raman_active": true, "kinetic_energy": "O 88%", "motion": "bends GeO₄ groups"}, {"frequency_cm-1": 435, "symmetry": "B2 (∥ c)", "relative_intensity": 20, "raman_active": true, "kinetic_energy": "Ge 48%, O 46%", "motion": "bends GeO₄ groups"}, {"frequency_cm-1": 524, "symmetry": "B2 (∥ c)", "relative_intensity": 0, "raman_active": true, "kinetic_energy": "O 84%, Ge 16%", "motion": "bends GeO₄ groups"}, {"frequency_cm-1": 531, "symmetry": "A1", "relative_intensity": null, "raman_active": true, "kinetic_energy": "O 100%", "motion": "bends GeO₄ groups"}, {"frequency_cm-1": 712, "symmetry": "E (⊥ c)", "relative_intensity": 100, "raman_active": true, "kinetic_energy": "O 87%", "motion": "stretches Ge–O antisymmetrically"}, {"frequency_cm-1": 789, "symmetry": "E (⊥ c)", "relative_intensity": 0, "raman_active": true, "kinetic_energy": "O 90%", "motion": "stretches Ge–O antisymmetrically"}, {"frequency_cm-1": 823, "symmetry": "B2 (∥ c)", "relative_intensity": 29, "raman_active": true, "kinetic_energy": "O 86%", "motion": "stretches Ge–O antisymmetrically"}, {"frequency_cm-1": 883, "symmetry": "A1", "relative_intensity": null, "raman_active": true, "kinetic_energy": "O 100%", "motion": "stretches Ge–O symmetrically"}, {"frequency_cm-1": 884, "symmetry": "B2 (∥ c)", "relative_intensity": 0, "raman_active": true, "kinetic_energy": "O 89%", "motion": "stretches Ge–O antisymmetrically"}, {"frequency_cm-1": 915, "symmetry": "A1", "relative_intensity": null, "raman_active": true, "kinetic_energy": "O 100%", "motion": "stretches Ge–O symmetrically"}]}, "ground_state": {"method": "r²SCAN", "program": "dft", "energy_above_hull_meV_per_atom": 21, "magnetic_order": "none"}, "notes_on_the_results": {"notes": ["The Born charges, as means over directions and each element's atoms, are 5.28 for Hf, 5.32 for Zr, 3.60 for Ge and −2.22 for O. A line's dipole needn't follow from the mean Born charges, since their principal values run from −3.37 to −1.17 for O."]}, "run_times": {"this_property": ["r²SCAN DFPT Γ-point phonons, permittivity and Born charges with their ground state (12 atoms, 4×4×4 k-mesh, further k-points of its own for the field's response): 21 s on 16 vCPUs (AMD EPYC)."]}}